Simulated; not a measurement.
{"formula": "SmPdZn", "space_group": "P-62m", "property": "orbital make-up of the electronic states", "method": {"name": "r²SCAN, with Löwdin's projections of the states", "program": "our DFT code", "known_error": "In our tests on 61 crystals, our DFT code and VASP agreed within 0.05 eV on a centre and 1 point on a share nine times in ten, but another choice of orbitals often changes a share by 10 to 60% of itself, and typically moves a centre by 0.1 eV, or by 0.3 for an early metal's d and 0.7 for a metal's p."}, "notes": ["Our DFT code projects the states on free atoms' orbitals, made orthogonal by Löwdin's method, and our own script averages over energy, so counts and shares are approximate.", "A shell's centre is the mean energy of the middle 80% of its filled states, over all its element's atoms, and its marks are the means around their 10% and 90% points. Its count includes its share of the bonds, so a formally empty shell has one too.", "In our tests against measurement (in arXiv:1505.05245 and arXiv:2007.11150), r²SCAN put the d states of Zn and Cd 1.6 to 3.2 eV too high.", "Energies are from the Fermi level, and states are counted down to −12 eV, or −17 for Sm 5d and Zn 3d. A shell may have gaps between its marks, so its centre is a mean and needn't be a level. Weight in a distant band can pull a mark far out, and the centre too.", "Densities of states are of both spins, and are converged to about 5%, except beside narrow peaks and in dips. Those at the Fermi level are averaged over about 0.1 eV, so beside a steep edge they take in its tail.", "The rest of the states lies in shells that aren't named, such as most elements' outer s, or in no orbital, as between the atoms. Most metals' empty p shells aren't projected on, so their neighbours' counts and shares take in part of that weight.", "The d shell of Sm is wide enough to take in part of the neighbours' states, so its weight in the filled states and at the Fermi level can be too high.", "The remaining notes are on the crystal's structure and ground state.", "A real form can lie above another if it is made at high pressure or temperature. DFT can also misrank two forms, as r²SCAN puts rutile above anatase, and hcp Co above bcc.", "Sm is calculated as trivalent, with its 4f electrons held in the core, so their moment and levels are left out. Its PAW file is pslibrary's, regenerated with an added f projector that was set by agreement with VASP."], "caution": "The crystal's structure or ground state is in some doubt; see the notes after the results.", "structure": {"cell": {"a": 7.334, "c": 3.904}, "sites": [["Sm", "3f", 0.4078, 0, 0], ["Pd", "1a", 0, 0, 0], ["Pd", "2d", "1/3", "2/3", 0.5], ["Zn", "3g", 0.7561, 0, 0.5]], "relaxed_in": "r²SCAN", "starting_structure": "a calculated one from the Materials Project"}, "values": {"filled_shells": {"Sm 5d": {"electrons_per_atom": 2.4, "centre_eV": -2.32, "lower_mark_eV": -5.1, "upper_mark_eV": -0.2}, "Pd 4d": {"electrons_per_atom": 9.4, "centre_eV": -3.5, "lower_mark_eV": -4.4, "upper_mark_eV": -2.7}, "Zn 3d": {"electrons_per_atom": 10.0, "centre_eV": -7.26, "lower_mark_eV": -7.4, "upper_mark_eV": -7.1}}, "states_at_the_fermi_level_per_eV_per_atom": 0.66, "mean_states_per_eV_per_atom_in_ranges_from_the_fermi_level": {"−1.5 to 0 eV": 0.43, "−0.3 to 0 eV": 0.6, "0 to 0.3 eV": 0.61, "0 to 1.5 eV": 0.63}, "shares_at_the_fermi_level_percent": {"Sm 5d": 54, "Pd 4d": 8, "the rest": 38}, "states_at_the_fermi_level_per_eV_per_atom_of_its_element": {"Sm 5d": 1.06, "Pd 4d": 0.16, "Zn 3d": 0.007}}, "ground_state": {"method": "r²SCAN", "program": "our DFT code", "energy_above_hull_meV_per_atom": 9, "magnetic_order_without_4f_moments": "none"}, "notes_on_the_results": {"notes": ["Within 1.5 eV of the Fermi level the density of states, per eV and atom and averaged over about 0.1 eV, is highest (0.74) at +0.50 eV. Within 1.5 eV of the Fermi level it is lowest (0.18) at −1.00 eV.", "The remaining notes are on the crystal's structure and ground state.", "The crystal lies 9 meV per atom above another structure of this formula, one built by analogy with a form of CePdZn, in space group Pnma."]}, "run_times": {"this_property": ["Our DFT code, r²SCAN single point with density of states (9 atoms, 324 k-points, 2,057-point k-mesh for the density of states): 24 s on 16 vCPUs (AMD EPYC)."]}}